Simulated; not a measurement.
{"formula": "NaPbB5O9", "space_group": "P2_1/c", "property": "point defect", "of": {"defect": "Na on Pb's site"}, "method": {"name": "r²SCAN supercell at one k-point, searched from several starting structures in PBEsol, corrected for its size, and set against HSE06's band edges", "program": "VASP 6.6.1, with our DFT code for the band edges and the permittivity, and pydefect 0.10.1 for the correction", "known_error": "This sort of defect wasn't checked systematically, but donors' levels deeper than 0.1 eV were 0.4 eV from measured ones on average, and anion vacancies' 0.6 eV, and localised holes were up to 0.8 eV too deep; formation energies were 0.5 eV off for Schottky and Frenkel pairs, nearly all in halides, and a like calculation of neutral oxygen vacancies was 0.8 eV off."}, "notes": ["Charges from +1 to −1 were calculated, in a supercell of 128 atoms whose images lie 9.4 Å apart. There, at one mean-value k-point, away from Γ, VASP relaxed ten defect structures with PBEsol, and then, with r²SCAN, the best at each charge that the defect held. A relaxation stops, often at its first step in the second functional, once it is predicted to gain under 4 meV more in the first or 8 meV in the second, and that gain is counted. One that runs out of steps may have up to 50 meV left. The size correction (after Kumagai and Oba) uses a static permittivity of 6.2 to 10.6 by axis.", "Only the nearest neighbours are listed, so longer bonds may be left out. In such a compound of Pb, HSE06's gap may be too wide as well as too narrow, and the levels' depths err with it. The edges' error also passes into the formation energies of charged states, and of those with a shallow or localised carrier.", "The remaining notes are on the crystal's structure and ground state.", "The gap in r²SCAN is typically 20 to 30% too narrow, by our tests.", "With spin–orbit coupling a gap in r²SCAN is usually too narrow, so it needn't be nearer the real one than the gap without."], "caution": "Some of these results are doubtful; see the notes after them.", "structure": {"cell": {"a": 6.525, "b": 13.067, "c": 8.594, "beta": 104.74}, "sites": [["Na", "4e", 0.0351, 0.0886, 0.3704], ["Pb", "4e", 0.4107, 0.7112, 0.4442], ["B", "4e", 0.0449, 0.1516, 0.8535], ["B", "4e", 0.0806, 0.2455, 0.1178], ["B", "4e", 0.2934, 0.5516, 0.7538], ["B", "4e", 0.3349, 0.1129, 0.7257], ["B", "4e", 0.4105, 0.562, 0.1314], ["O", "4e", 0.0044, 0.6733, 0.4933], ["O", "4e", 0.0107, 0.7436, 0.7556], ["O", "4e", 0.0828, 0.5636, 0.7211], ["O", "4e", 0.2463, 0.1934, 0.6024], ["O", "4e", 0.267, 0.1287, 0.8706], ["O", "4e", 0.2722, 0.0139, 0.6492], ["O", "4e", 0.3334, 0.6526, 0.0731], ["O", "4e", 0.3715, 0.0426, 0.3181], ["O", "4e", 0.4309, 0.6264, 0.7312]], "relaxed_in": "r²SCAN", "starting_structure": "a measured one from the Crystallography Open Database"}, "values": {"host_band_gap_eV": 5.95, "stable_charges": [0, -1], "further_charges_may_be_stable": true, "transition_levels": [{"charges": "0/-1", "above_valence_band_eV": 2.07, "below_conduction_band_eV": 3.88, "kind": "hole localised at the defect"}], "formation_energy_with_fermi_level_at_valence_band_top_eV": {"0": 0.97, "-1": 3.03}, "formation_energy_with_fermi_level_in_mid_gap_eV": 0.06, "growth_for_these_energies": {"favours_the_defect": "most", "chemical_potentials_from_elements_at_0_K_eV": {"Na": -3.01, "Pb": -2.07}, "in_equilibrium_with": ["O₂ gas at 1000 K and 1 bar", "solid Na₃B₇O₁₂ from the Materials Project", "solid PbB₄O₇ from the Materials Project"]}, "opposite_growth": {"chemical_potentials_from_elements_at_0_K_eV": {"Na": -2.11, "Pb": 0.0}, "in_equilibrium_with": ["elemental Pb", "solid Pb₂B₂O₅ from the Materials Project", "solid PbB₄O₇ from the Materials Project"], "adds_to_formation_energy_eV": 1.17}, "unpaired_electrons": {"0": 1, "-1": 0}, "capture_of_a_carrier": {"charge_before": 0, "captures": "electron", "zero_phonon_line_eV": 3.88, "relaxation_energy_eV": 1.44, "mean_phonon_energy_meV": 110, "huang_rhys_factor": null, "classical_barrier_to_nonradiative_capture_eV": 1.03, "emission_peak_if_radiative_eV": 2.44, "emission_width_at_300_K_eV": 0.95}}, "ground_state": {"method": "r²SCAN", "program": "our DFT code", "energy_above_hull_meV_per_atom": 0, "magnetic_order": "none"}, "notes_on_the_results": {"notes": ["Aligned by the mean electrostatic potential, HSE06's valence-band top lies 0.61 eV below r²SCAN's, and its conduction-band bottom 0.26 eV above r²SCAN's, whose gap is 5.08 eV with the supercell's settings. These values leave out spin–orbit coupling, which narrows the ground state's gap by 0.43 eV. Unless it is said below, a deep level stays put while those edges move, so its depth changes by that edge's shift.", "At the level (0/−1) the hole is localised on a single O (one with 1 B and 2 Na neighbours). Its energy is taken from the orbital that it empties, in the distorted cell with that orbital filled, since r²SCAN would spread it out, and moves with the valence-band top from r²SCAN to HSE06. It isn't known whether the defect can turn positive, since no starting structure put a second hole into the first one's distortion.", "At a charge of −1, it has 4 O at 2.20 to 2.64 Å, where Pb had 4 O at 2.22 to 2.68 Å, and lies 0.3 Å off the site. At a charge of 0 the defect has the localised hole. 88% of its orbital is on one O. The O's bond to B, of 1.31 Å, lengthens by 0.06 Å, and its 2 bonds to Na, of 2.20 to 2.48 Å, lengthen by between 0.10 and 0.61 Å. The O moves 0.41 Å relative to those neighbours.", "At a charge of 0 the defect can capture an electron from the conduction-band bottom, which frees 3.88 eV. The atoms then move, by 5.3 amu^½ Å in mass-weighted distance, and give 1.44 eV to phonons, so the emission peaks at 2.44 eV. Of that relaxation, 0.41 eV is the correction for the cell's size, mostly for the ions' polarisation beyond it. The motion and its forces are only those within the cell. By the forces that set off that motion, the phonons' mean energy is 110 meV, and so the Huang–Rhys factor is 13. That makes the band 0.94 eV wide at half its height in the cold, and 0.95 eV at 300 K. The two states' parabolas cross 1.0 eV up, which is the classical barrier to capture without light. Any error in HSE06's gap passes into these energies. Stiff modes rule the phonons' mean energy, and far softer ones the atoms' motion, so that Huang–Rhys factor can't be trusted. The electron is taken from its band's edge, though by this method it first traps itself in this crystal, by 0.92 eV, which would lower the zero-phonon line by as much. In our tests in GaN, this method's emission peaks were 0.15 to 0.9 eV too low.", "These further numbers aren't settled. A state at a charge of +1 isn't counted, since this method can't put a further, loosely held hole on the same footing as the trapped first one. If it is counted, then by r²SCAN's own states, at +1, 0 and −1, without the trapped one, (+1/0) lies 0.98 eV above the valence-band top.", "By this method a hole also traps itself in the perfect crystal, by 1.08 eV, so no more than the rest of its depth binds it to the defect.", "O₂ is taken as no richer than at 1000 K and 1 bar, and all else is at 0 K. With the Fermi level less than 2.91 eV below the conduction-band bottom its energy is below zero, so it would form until it had pushed the Fermi level back.", "The remaining notes are on the crystal's structure and ground state.", "The ground state's band edges weren't searched for again with spin–orbit coupling, so its gap with that may be too wide."]}, "run_times": {"this_property": ["Our DFT code, r²SCAN single point (64 atoms, 20 k-points): 11 s on 16 vCPUs (AMD EPYC).", "Our DFT code, HSE06 single point with band energies (64 atoms, 8 k-points, bands at 1 k-point): 4.0 min on 32 vCPUs (AMD EPYC).", "Our DFT code, r²SCAN single point with band energies (64 atoms, 45 k-points, bands at 4 k-points): 17 s on 16 vCPUs (AMD EPYC).", "Our DFT code, r²SCAN DFPT Γ-point phonons, permittivity and Born charges with their ground state (64 atoms, 20 k-points, further k-points of its own for the field's response): 5.8 min on 16 vCPUs (AMD EPYC).", "pydefect, finite-size charge corrections, 19 runs: 2 to 4 s each on 4 vCPUs (AMD EPYC), summing to 59 s.", "Its runs, timed or not, include those on the perfect crystal, and any on an element, but not those behind its hull of competing phases."]}}